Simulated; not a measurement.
{"formula": "Ba2PdPtCu6", "space_group": "R-3m", "property": "electric field gradients and quadrupole couplings", "method": {"name": "r²SCAN", "program": "dft", "known_error": "These runs use's own PAW data, which differ from the ground state's."}, "notes": ["The gradients are for atoms at rest. Vzz is the tensor's principal value of largest size. A coupling is the size of eQVzz/h, for the isotope's tabulated quadrupole moment Q (Stone, IAEA, INDC(NDS)-0833, 2021).", "Spin–orbit coupling is left out, which can move the gradients at and beside Pt. In our tests it moved some heavy elements' by next to nothing, and Bi's in Bi₂Se₃ by over half."], "caution": "Some of these results are doubtful; see the notes after them.", "values": {"sites": {"Ba": {"Vzz_1e21_V_per_m2": -8.29, "asymmetry": 0.0, "isotope": "137Ba", "quadrupole_coupling_size_MHz": 47.3, "highest_NQR_line_MHz": 23.7}, "Pd": {"Vzz_1e21_V_per_m2": null}, "Pt": {"Vzz_1e21_V_per_m2": null}, "Cu": {"Vzz_1e21_V_per_m2": -7.29, "asymmetry": 0.73, "Vzz_axis": "towards a neighbouring Pt", "isotope": "63Cu", "quadrupole_coupling_size_MHz": 38.8, "highest_NQR_line_MHz": 21.0}}}, "structure": {"cell": {"a": 6.534, "c": 16.319}, "sites": [["Ba", "6c", 0, 0, 0.3025], ["Pd", "3a", 0, 0, 0], ["Pt", "3b", 0, 0, 0.5], ["Cu", "18h", 0.1242, 0.8758, 0.1281]], "relaxed_in": "r²SCAN", "starting_structure": "a calculated one from the Alexandria database"}, "ground_state": {"method": "r²SCAN", "program": "dft", "energy_above_hull_meV_per_atom": 96, "magnetic_order": "none"}, "notes_on_the_results": {"notes": ["In 10²¹ V/m², Vzz comes out as −12.5 (asymmetry 0.00) at Pd and +42.4 (asymmetry 0.00) at Pt. That isn't given as a value, since it's what is left of large parts that cancel, on which our codes have disagreed.", "By Löwdin's projections in the DFT code, Cu's d orbitals hold 9.78 electrons, and dxy + dx²−y² − (dxz + dyz)/2 − dz² is +0.06, with z along the axis of Vzz. These counts move charge from anions to cations, so they compare only between sites with like neighbours, and to about 0.03 electron. A positive imbalance makes Vzz more positive, but uneven p orbitals, which aren't counted, often outweigh it.", "At Ba, a coarser mesh of k-points may change the gradient by up to a quarter, or by 0.04 × 10²¹ V/m² where it is small.", "The remaining notes are on the crystal's structure and ground state.", "The crystal's relaxation began in space group R-3 with 10 atoms in the primitive cell, and ended within 0.03 Å of the higher symmetry of space group R-3m.", "Started from a learned potential's guess instead, DFT relaxes the crystal into another form, with space group R-3 and 19.40 Å³ per atom, which is 6 meV per atom lower, and which the energy above the hull doesn't count.", "The ground state's bands, in r²SCAN, touch or overlap only slightly, and that functional can close a real gap."]}, "run_times": {"this_property": ["r²SCAN single point with electric field gradients (10 atoms, 2,000 k-points): 85 s on 16 vCPUs (Intel Xeon).", "r²SCAN single point with electric field gradients on a coarser k-mesh as a check (10 atoms, 10×10×10 k-mesh): 81 s on 4 vCPUs (Intel Xeon).", "r²SCAN single point (10 atoms, 6×6×6 k-mesh): 47 s on 4 vCPUs (Intel Xeon).", "Together these used 31 vCPU-minutes."]}}